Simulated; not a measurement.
{"formula": "TiMoNi14", "space_group": "P4/mmm", "property": "Bader charges", "method": {"name": "r²SCAN, with Bader's analysis of the density", "program": "our DFT code", "known_error": "In our tests on over 100 crystals, our DFT code's and VASP's mean charges of an element differed by 0.01 e in the median, and by about 0.3 e at most, in perchlorates, where our DFT code's match a calculation with all the electrons."}, "notes": ["Sites are numbered by element in the order of the structure's list, and are given only where an element's atoms differ by 0.05 e or more.", "A Bader charge is not an oxidation state: in a salt it's usually smaller, and in an alloy it also counts how the atoms share the space.", "Our own script averages the atoms' charges, and gives any maximum of the density on a bond between two like atoms of a non-metal or metalloid to those atoms.", "Electrons between the atoms, as in an electride, count as an atom's unless the density has a maximum there.", "The remaining notes are on the crystal's structure and ground state.", "r²SCAN can give a metal moments that are too large, or that the real one lacks, and can choose the wrong order."], "caution": "The crystal's structure or ground state is in some doubt; see the notes after the results.", "values": {"mean_charges_e": {"Ti": 1.46, "Mo": 0.76, "Ni": -0.16}, "charges_of_unlike_sites_e": {"Ni1": -0.01, "Ni2": 0.04, "Ni3": -0.02, "Ni4": -0.35, "Ni5": -0.19}, "mean_basin_volumes_Å3": {"Ti": 8.7, "Mo": 12.7, "Ni": 11.1}}, "structure": {"cell": {"a": 5.002, "c": 7.035}, "sites": [["Ti", "1a", 0, 0, 0], ["Mo", "1c", 0.5, 0.5, 0], ["Ni", "1b", 0, 0, 0.5], ["Ni", "1d", 0.5, 0.5, 0.5], ["Ni", "2e", 0, 0.5, 0.5], ["Ni", "2f", 0, 0.5, 0], ["Ni", "8r", 0.2503, 0.2503, 0.2553]], "relaxed_in": "r²SCAN", "starting_structure": "a calculated one from the Alexandria database"}, "ground_state": {"method": "r²SCAN", "program": "our DFT code", "energy_above_hull_meV_per_atom": 37, "magnetic_order": "ferromagnetic", "kind_of_order_is_decided_in_this_method": false}, "notes_on_the_results": {"notes": ["The remaining notes are on the crystal's structure and ground state.", "The magnetic order is undecided, since the lowest states are too close to rank with confidence."]}, "run_times": {"this_property": ["Our DFT code, r²SCAN single point with Bader charges (16 atoms, 1,176 k-points, spin-polarised): 87 s on 16 vCPUs (AMD EPYC)."]}}